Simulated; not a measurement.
{"formula": "MnMo2F12", "space_group": "P-1", "property": "surface energy and band edges", "of": {"face": "(0 0 1)", "termination": "F, with F at 0.58 Å and F at 1.33 Å beneath it as cut"}, "method": {"name": "r²SCAN+U+rVV10 (U = 1.7 eV on Mn and 2.7 eV on Mo) on a slab, with HSE06 for the band edges that are marked so", "program": "dft", "known_error": "Magnets with a gap are untested, and on ten faces of other crystals ionisation energies were on average 0.8 eV too low in r²SCAN and 0.4 eV off in HSE06, and up to 1.7 and 1.1 too low. No slab in those tests had a U."}, "notes": ["The slab was started in the crystal's magnetic order, and no other was tried at the face.", "Layers, chains or molecules can stay where the learned potential left them, with forces under the limit, so the outer atoms' moves are unsure.", "The moments are sizes, for each element's outermost atoms, however deep those lie. Each is within a sphere whose radius is about 0.4 of its atom's shortest bond, so a change in that bond at the face changes the value by that alone.", "The cut breaks no bond between nearest neighbours.", "In the slab's middle, the orbitals that have a U started from the crystal's own filling. Near its faces they went on from a thinner slab's, which had started from that too. The free atoms were slightly shaken. The outer ions' other fillings weren't searched, and one may lie lower.", "The slab is bare and stoichiometric. A learned potential (PET-OMat) chose its cut and starting positions, from which r²SCAN+U+rVV10 relaxed it, with its middle held. A reconstruction may have been missed.", "The remaining notes are on the crystal's structure and ground state.", "r²SCAN+U+rVV10 can choose the wrong magnetic order, or give one to a crystal that really has none."], "caution": "Some of these results are doubtful; see the notes after them.", "structure": {"cell": {"a": 5.006, "b": 5.494, "c": 8.649, "alpha": 73.32, "beta": 88.65, "gamma": 62.78}, "sites": [["Mn", "1a", 0, 0, 0], ["Mo", "2i", 0.2644, 0.5194, 0.7266], ["F", "2i", -0.004, 0.2519, 0.1397], ["F", "2i", 0.0818, 0.2653, 0.7956], ["F", "2i", 0.0311, 0.2779, 0.4456], ["F", "2i", 0.4559, 0.7269, 0.3755], ["F", "2i", 0.4767, 0.7188, 0.7161], ["F", "2i", 0.4706, 0.736, 0.0685]], "relaxed_in": "r²SCAN+U+rVV10 (U = 1.7 eV on Mn and 2.7 eV on Mo)", "starting_structure": "a calculated one from the Open Quantum Materials Database", "slab": {"atoms": 90, "thickness_A": 24.7, "surface_cell": {"a": 5.01, "b": 9.77, "gamma": 89.9}}}, "values": {"surface_energy_J_per_m2": 0.14, "cleavage_energy_meV_per_A2": 16.9, "ionisation_energy_eV": 7.71, "electron_affinity_eV": 5.97, "ionisation_energy_hse06_eV": 8.08, "electron_affinity_hse06_eV": 5.75, "gap_at_face_eV": 1.74, "tensile_surface_stress_averaged_over_directions_N_per_m": 0.1, "outer_atoms_move_out_from_slab_middle_A": {"F": 0.01}, "moment_within_spheres_of_topmost_atoms_μB": {"Mo": 0.5, "Mn": 4.22}, "their_moment_within_spheres_in_the_crystal_μB": {"Mo": 0.5, "Mn": 4.22}}, "ground_state": {"method": "r²SCAN+U+rVV10", "program": "dft", "energy_above_hull_meV_per_atom": 4, "magnetic_order": "antiferromagnetic", "kind_of_order_is_decided_in_this_method": false}, "notes_on_the_results": {"notes": ["In HSE06 the crystal and the slab may have their open shells in different states, so its band edges are less sure.", "The remaining notes are on the crystal's structure and ground state.", "The magnetic order is undecided, since the lowest states are too close to rank with confidence.", "The gap in r²SCAN+U+rVV10 may be too narrow, but a U on Mo or W can also open a gap in a crystal that is really a metal."]}, "run_times": {"this_property": ["The learned potential PET-OMat, first guess at the structure, which DFT may not use (30 atoms): 10 s on 4 vCPUs (AMD EPYC).", "The learned potential PET-OMat, screening and relaxations of candidate slabs, 5 runs: from 10 s (at most 96 atoms) to 11 min (at most 96 atoms, 11 faces) on 16 vCPUs, summing to 27 min.", "r²SCAN+U+rVV10 relaxation in a fixed cell, 8 runs (spin-polarised): from 74 s (30 atoms, 36 k-points, 7 steps) to 22 min (120 atoms, 4 k-points, cell with vacuum, 9 steps) on 16 vCPUs, summing to 52 min.", "r²SCAN+U+rVV10 single point, 10 runs (spin-polarised): from 20 s (30 atoms, 36 k-points) to 3.6 min (90 atoms, 12 k-points, cell with vacuum) on 16 vCPUs, summing to 16 min.", "r²SCAN+U+rVV10 single point with band energies, 3 runs (spin-polarised): from 16 s (30 atoms, 24 k-points, bands at 1 k-point) to 22 min (150 atoms, 8 k-points, bands at 22 k-points, cell with vacuum) on 16 vCPUs (Intel Xeon), summing to 30 min.", "HSE06 single point with band energies (30 atoms, 24 k-points, bands at 4 k-points, spin-polarised): 81 s on 16 vCPUs (AMD EPYC).", "HSE06 single point (60 atoms, 6 k-points, spin-polarised, cell with vacuum): 89 min on 16 vCPUs (Intel Xeon).", "HSE06 single point (90 atoms, 3 k-points, spin-polarised, cell with vacuum): 62 min on 32 vCPUs (AMD EPYC).", "Together these used 91 vCPU-hours.", "These runs were for 3 cuts of its faces together."]}}